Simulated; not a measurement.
{"formula": "TiNbFe4", "space_group": "F-43m", "property": "plasma frequency and Fermi velocity", "method": {"name": "r²SCAN", "program": "The DFT code and BoltzTraP2 26.3.1", "known_error": "In our tests on 28 metals, its plasma frequencies missed the measured ones by 13% in the median and were mostly too high, most of all in the magnets Fe and FeSn, at 1.7 and 2.6 times the measured."}, "notes": ["BoltzTraP2 interpolated the bands from 104 irreducible k-points. The sums over the Fermi surface are at 300 K, without spin–orbit coupling. The plasma frequency is Drude's, unscreened. All electrons are taken to have one mean free path λ, which isn't calculated. Correlations that make electrons heavier are left out.", "These are the figures of the magnetic order that is given, and can change much with that order.", "The remaining notes are on the crystal's structure and ground state.", "r²SCAN puts the magnetic metals Cr, Fe and Co too low in energy beside many of their compounds, so one that has been made can seem unstable, most of all where that element is among its competing phases.", "r²SCAN can give a metal moments that are too large, or that the real one lacks, and can choose the wrong order."], "caution": "The crystal's structure or ground state is in some doubt; see the notes after the results.", "values": {"plasma_frequency_eV": 3.52, "rms_fermi_velocity_1e5_m_per_s": 2.75, "resistivity_times_mean_free_path_1e-16_ohm_m2": 11.5, "spin_polarisation_of_current_percent": -5}, "structure": {"cell": {"a": 6.853}, "sites": [["Ti", "4a", 0, 0, 0], ["Nb", "4c", 0.25, 0.25, 0.25], ["Fe", "16e", 0.6252, 0.6252, 0.6252]], "relaxed_in": "r²SCAN", "starting_structure": "a calculated one from the Alexandria database"}, "ground_state": {"method": "r²SCAN", "program": "dft", "energy_above_hull_meV_per_atom": 15, "magnetic_order": "ferrimagnetic"}, "notes_on_the_results": {"notes": ["The mean plasma frequency is 2.42 eV for the majority spin and 2.55 eV for the minority spin, which add in squares. In these sums the two spins have 0.45 and 0.39 states per eV and atom, with root-mean-square velocities of 2.58 and 2.93 × 10⁵ m/s. With one relaxation time, the current's spin polarisation is 5%, in favour of the minority spin.", "The remaining notes are on the crystal's structure and ground state.", "Learned potentials relaxed some other structures of this formula and put them higher, and DFT didn't calculate them, so one may still be lower."]}, "run_times": {"this_property": ["r²SCAN single point with band energies, 2 runs (6 atoms, 10×10×10 k-mesh, spin-polarised): 19 s (bands at 45 k-points) and 24 s (bands at 104 k-points) on 4 vCPUs (AMD EPYC).", "r²SCAN single point with band energies (6 atoms, 10×10×10 k-mesh, bands at 320 k-points, spin-polarised): 19 s on 16 vCPUs (AMD EPYC).", "BoltzTraP2, band interpolation and Boltzmann transport, 2 runs (6 atoms, 10 bands): 6 s (45 irreducible k-points) and 6 s (104 irreducible k-points) on 4 vCPUs (AMD EPYC).", "Together these used 8.7 vCPU-minutes."]}}